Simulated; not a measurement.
{"formula": "Ca2AuGa", "space_group": "P2_1/m", "property": "orbital make-up of the electronic states", "method": {"name": "r²SCAN, with Löwdin's projections of the states", "program": "our DFT code", "known_error": "In our tests on 61 crystals, our DFT code and VASP agreed within 0.05 eV on a centre and 1 point on a share nine times in ten, but another choice of orbitals often changes a share by 10 to 60% of itself, and typically moves a centre by 0.1 eV, or by 0.3 for an early metal's d and 0.7 for a metal's p."}, "notes": ["Our DFT code projects the states on free atoms' orbitals, made orthogonal by Löwdin's method, and our own script averages over energy, so counts and shares are approximate.", "A shell's centre is the mean energy of the middle 80% of its filled states, over all its element's atoms, and its marks are the means around their 10% and 90% points. Its count includes its share of the bonds, so a formally empty shell has one too.", "Energies are from the Fermi level, and states are counted down to −12 eV, or −17 for Ga 4s and Ga 4p. A shell may have gaps between its marks, so its centre is a mean and needn't be a level. Weight in a distant band can pull a mark far out, and the centre too.", "Densities of states are of both spins, and are converged to about 5%, except beside narrow peaks and in dips. Those at the Fermi level are averaged over about 0.1 eV, so beside a steep edge they take in its tail.", "The rest of the states lies in shells that aren't named, such as most elements' outer s, or in no orbital, as between the atoms. Most metals' empty p shells aren't projected on, so their neighbours' counts and shares take in part of that weight.", "The empty d shell of Ca is projected on for the shares, and not for the counts.", "The d shell of Ca is wide enough to take in part of the neighbours' states, so its weight at the Fermi level can be too high.", "These states are calculated without spin–orbit coupling, which would split Au 5d."], "values": {"filled_shells": {"Au 5d": {"electrons_per_atom": 9.7, "centre_eV": -4.89, "lower_mark_eV": -5.3, "upper_mark_eV": -4.3}, "Ga 4s": {"electrons_per_atom": 1.6, "centre_eV": -6.03, "lower_mark_eV": -7.7, "upper_mark_eV": -2.5}, "Ga 4p": {"electrons_per_atom": 3.2, "centre_eV": -1.65, "lower_mark_eV": -5.0, "upper_mark_eV": -0.2}}, "states_at_the_fermi_level_per_eV_per_atom": 0.69, "mean_states_per_eV_per_atom_in_ranges_from_the_fermi_level": {"−1.5 to 0 eV": 0.51, "−0.3 to 0 eV": 0.73, "0 to 0.3 eV": 0.61, "0 to 1.5 eV": 0.62}, "shares_at_the_fermi_level_percent": {"Ga 4p": 45, "Ca 3d": 35, "Au 5d": 3, "Ga 4s": 1, "the rest": 16}, "states_at_the_fermi_level_per_eV_per_atom_of_its_element": {"Ca 3d": 0.48, "Au 5d": 0.094, "Ga 4s": 0.03, "Ga 4p": 1.22}}, "structure": {"cell": {"a": 5.877, "b": 4.35, "c": 8.54, "beta": 108.01}, "sites": [["Ca", "2e", 0.2066, 0.25, 0.4223], ["Ca", "2e", 0.7226, 0.25, 0.9339], ["Au", "2e", 0.1564, 0.25, 0.7829], ["Ga", "2e", 0.6422, 0.25, 0.2855]], "relaxed_in": "r²SCAN", "starting_structure": "a calculated one from the Alexandria database"}, "ground_state": {"method": "r²SCAN", "program": "our DFT code", "energy_above_hull_meV_per_atom": 43, "magnetic_order": "none"}, "notes_on_the_results": {"notes": ["Within 1.5 eV of the Fermi level the density of states, per eV and atom and averaged over about 0.1 eV, is highest (0.74) at −0.25 eV. Within 1.5 eV of the Fermi level it is lowest (0.28) at −1.25 eV."]}, "run_times": {"this_property": ["Our DFT code, r²SCAN single point with density of states, 2 runs (8 atoms, 280 k-points, 1,440-point k-mesh for the density of states): 29 to 37 s each on 16 vCPUs (AMD EPYC).", "Of these, the runs added for the analysis of the shells (methods run: r²SCAN) used 7.7 vCPU-minutes.", "Of these, the runs added for the analysis of the Fermi level (methods run: r²SCAN) used 9.9 vCPU-minutes.", "A calculation may also rest on runs that weren't added for it."]}}